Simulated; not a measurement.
{"formula": "HfS2", "space_group": "P-3m1", "property": "a dopant's or impurity's charge states, levels and formation energy", "of": {"defect": "Si on Hf's site"}, "series": ["Guests on Hf's site in HfS2 (P-3m1)", "Si on Hf's site in different crystals"], "results": {"r²SCAN+rVV10": {"method": {"name": "r²SCAN+rVV10 supercell at one k-point, searched from several starting structures in PBEsol, corrected for its size, and set against HSE06's band edges, with the energies of the states that are stable or nearly so from a larger supercell of 108 atoms at four k-points", "program": "VASP 6.6.1 for the supercells and the alignment of the band edges, and our DFT code for the host's permittivities, gap in HSE06 and competing phases, with our own scripts for the search, the relaxations and the size correction", "known_error": "As it's run here, against 16 measured levels of s and p elements on a site (12 in Si or Ge), this method was 0.09 eV off on average, or 7% of the gap (34% at worst), where guessing mid-gap is 31% off. That passed our mark. It gave no value for 2 more. The tests of the method as it's run here weren't blind: the calculation, and our rules for which values count, were refined after results on those cases had been seen, though nothing was fitted to them. Formation energies were checked only for 8 interstitial 3d metals in Si, and were 0.43 eV (16%) from measured ones on average, and mostly too low.", "formation_energies": "They are VASP's, all lowered by 0.09 eV, which is our DFT code's difference from it on single points at a charge of 0, each with its own elements. That is because VASP's PAW files here are lighter."}, "values": {"host_band_gap_in_HSE06_eV": 1.85, "stable_charges": [2, 0, -1, -2], "further_charges_may_be_stable": true, "transition_levels": [{"charges": "+2/0", "above_valence_band_eV": 0.09, "below_conduction_band_eV": 1.77}, {"charges": "0/-1", "above_valence_band_eV": 1.56, "below_conduction_band_eV": 0.29}, {"charges": "-1/-2", "above_valence_band_eV": 1.73, "below_conduction_band_eV": 0.12}], "formation_energy_with_fermi_level_at_valence_band_top_eV": {"+2": 1.05, "0": 1.22, "-1": 2.78, "-2": 4.51}, "formation_energy_with_fermi_level_in_mid_gap_eV": 1.22, "growth_for_these_energies": {"favours_the_defect": "most", "chemical_potentials_from_elements_at_0_K_eV": {"Si": 0.0, "Hf": -3.16}, "in_equilibrium_with": ["solid SiS₂ from the Materials Project"]}, "unpaired_electrons": {"+2": 0, "0": 0, "-1": 1, "-2": 0}, "capture_of_a_carrier": {"check_of_the_relaxation_energy": {"method": "r²SCAN+rVV10 in VASP, on its own structures, corrected for each cell's size", "in_the_first_supercell_at_one_k_point_eV": 0.26, "in_108_atoms_with_four_k_points_eV": 0.22}, "charge_before": -1, "captures": "hole", "zero_phonon_line_eV": 1.56, "relaxation_energy_eV": 0.26, "mean_phonon_energy_meV": null, "huang_rhys_factor": null, "classical_barrier_to_nonradiative_capture_eV": null, "emission_peak_if_radiative_eV": 1.3, "emission_width_at_300_K_eV": 0.27}}, "bader_charges": {"method": "Bader's partition of r²SCAN+rVV10's density in our DFT code, on VASP's structures and spins, in units of e. They are usually much smaller than formal charges.", "by_the_cell's_charge": {"+2": {"guest": 2.69, "atom_that_it_replaces": 2.25, "nearest_neighbours": [{"element": "S", "count": 4, "mean_charge": -1.1, "in_the_perfect_crystal": -1.12}]}, "0": {"guest": 2.43, "atom_that_it_replaces": 2.25, "nearest_neighbours": [{"element": "S", "count": 6, "mean_charge": -1.15, "in_the_perfect_crystal": -1.12}]}, "−1": {"guest": 2.11, "atom_that_it_replaces": 2.25, "nearest_neighbours": [{"element": "S", "count": 6, "mean_charge": -1.15, "in_the_perfect_crystal": -1.12}]}, "−2": {"guest": 1.9, "atom_that_it_replaces": 2.25, "nearest_neighbours": [{"element": "S", "count": 6, "mean_charge": -1.14, "in_the_perfect_crystal": -1.12}]}}}, "second_code": {"method": "Our DFT code repeated the stable states in r²SCAN+rVV10 as single points on VASP's structures and spins, with its own PAW files and its own energies of the elements. It then searched each for a lower electronic state, with the spin free and the atoms held. The structures, the band edges, any change in a larger supercell and any hydrogen-like estimate are taken from the first calculation, so those aren't checked.", "levels_above_valence_band": {"(0/−1)": {"VASP_eV": 1.56, "dft_eV": 1.54, "difference_as_percent_of_the_gap": -1.2}, "(−1/−2)": {"VASP_eV": 1.73, "dft_eV": 1.71, "difference_as_percent_of_the_gap": -1.1}}, "formation_energy_from_the_elements_in_mid_gap": {"VASP_eV": 4.47, "dft_eV": 4.38, "difference_as_percent": -2.1}, "search_by_charge": {"+2": "It found no state more than 0.05 eV lower.", "0": "It found no state more than 0.05 eV lower.", "−1": "It found no state more than 0.05 eV lower.", "−2": "It found no state more than 0.05 eV lower."}}, "g0w0": {"method": "Our DFT code ran G₀W₀ from r²SCAN, without spin–orbit coupling, on the host's own cell, with a k-mesh of 5×5×3, and on the defect's closed shells, with the supercell's 54 sites and one k-point. A closed shell's quasiparticle gives the level with the atoms held, and our own code corrects that for the cell's size, taking its charge as a point. VASP's energy of the relaxation that follows is added where an electron leaves, and subtracted where one arrives. A level that takes several electrons at once is the mean of its steps. These levels weren't converged in the cell's size or checked against measurements, and a d or f level can depend strongly on the functional from which G₀W₀ starts.", "host's_gap_eV": 2.16, "levels": {"(0/−1)": {"r²SCAN+rVV10's_level_as_percent_of_HSE06's_gap": 84, "G₀W₀'s_level_above_its_valence_band_eV": 1.73, "as_percent_of_its_gap": 80, "steps": [{"from_charge": 0, "to_charge": -1, "G₀W₀'s_level_with_the_atoms_held_eV": 1.96, "r²SCAN+rVV10's_relaxation_energy_eV": 0.24, "change_in_a_larger_supercell_eV": 0.02}]}}}}, "HSE06": {"method": {"name": "HSE06 supercell at one k-point, with the atoms relaxed from where r²SCAN+rVV10 left them after a search in PBEsol, and corrected for its size, with r²SCAN+rVV10's changes of energy in a larger supercell of 108 atoms at four k-points", "program": "Our DFT code, after the semilocal runs in VASP 6.6.1, with our own scripts for the search, the relaxations and the size correction", "known_error": "As it's run here, against 18 measured levels of s and p elements on a site (13 in Si or Ge), this method was 0.08 eV off on average, or 9% of the gap (36% at worst), and mostly too high, where guessing mid-gap is 32% off. That passed our mark. The tests of the method as it's run here weren't blind: the calculation, and our rules for which values count, were refined after results on those cases had been seen, though nothing was fitted to them."}, "values": {"host_band_gap_eV": 1.86, "stable_charges": null, "transition_levels": [{"charges": "+2/0", "above_valence_band_eV": null, "below_conduction_band_eV": null}, {"charges": "0/-1", "above_valence_band_eV": null, "below_conduction_band_eV": null}]}}, "DD-RSH-CAM": {"method": {"name": "DD-RSH-CAM supercell at one k-point, with the atoms relaxed from where r²SCAN+rVV10 left them after a search in PBEsol, and corrected for its size, with r²SCAN+rVV10's changes of energy in a larger supercell of 108 atoms at four k-points", "program": "Our DFT code, after the semilocal runs in VASP 6.6.1, with our own scripts for the search, the relaxations and the size correction", "known_error": "As it's run here, against 16 measured levels of s and p elements on a site (13 in Si or Ge), this method was 0.10 eV off on average, or 10% of the gap (42% at worst), and mostly too high, where guessing mid-gap is 31% off. That passed our mark. It gave no value for 2 more. The tests of the method as it's run here weren't blind: the calculation, and our rules for which values count, were refined after results on those cases had been seen, though nothing was fitted to them."}, "values": {"host_band_gap_eV": 2.07, "stable_charges": null, "transition_levels": [{"charges": "+2/0", "above_valence_band_eV": null, "below_conduction_band_eV": null}, {"charges": "0/-1", "above_valence_band_eV": null, "below_conduction_band_eV": null}]}}}, "agreement": "This defect has settled charges or levels only in r²SCAN+rVV10, so no other functional confirms them.", "formation_energy_from_the_elements_in_mid_gap": {"about": "The guest comes from its element at 0 K, and any atom that it replaces returns to its own, so no compound limits their chemical potentials. The Fermi level is in the middle of HSE06's gap, and each method has its own lowest charge there. The elements have r²SCAN's structures and magnetic orders in each method, but for weak moments and moves worth under 0.05 eV, and any change that r²SCAN found in a larger supercell is added in each. Unless it's noted otherwise, the r²SCAN and rev-vdW-DF2 values are VASP's, shifted by our DFT code's difference from it on single points in r²SCAN. The HSE06 value comes from the same code and supercells as its levels, with no dispersion forces. The rev-vdW-DF2 value comes from single points in VASP on r²SCAN's structures and spins, at each charge within 0.5 eV of the lowest in r²SCAN. HSE06's and rev-vdW-DF2's formation energies haven't been checked against measurements.", "r²SCAN+rVV10": {"program": "VASP, shifted towards our DFT code", "charge": 0, "energy_eV": 4.38}, "HSE06": {"no_value": "It isn't settled in this method."}, "rev-vdW-DF2": {"program": "VASP, shifted towards our DFT code", "charge": 0, "energy_eV": 3.93}, "agreement": {"on_the_sign": "they agree", "spread_eV": 0.45, "spread_as_percent_of_the_mean_size": 11}}, "explaining_quantities": {"about": "These are for the first supercell, and the charges that came out stable, except those whose energy is only an estimate. Each functional relaxes from the last one's structure, and stops once it's predicted to gain under 8 meV more (16 in r²SCAN, after its first step), so distances may be a few hundredths of an Å off its own minimum, or still the last one's. One k-point can split bonds that should be equal, by as much as 6% for a soft centre in a narrow gap, and so a splitting of that size doesn't show a real distortion. A guest's move off its site may be false too. Orbitals are Kohn–Sham ones at the supercell's one k-point, which misses the band edges, and count from that functional's own valence-band top with no correction for the cell's charge, so they aren't transition levels. The nearest atoms needn't all be bonded.", "host_band_edges_on_r²SCAN+rVV10's_structure_with_the_mean_potentials_aligned": {"r²SCAN+rVV10": {"valence_band_top_eV": 0.0, "conduction_band_bottom_eV": 1.35}, "HSE06": {"valence_band_top_eV": -0.3, "conduction_band_bottom_eV": 1.55}}, "host_static_permittivity_in_r²SCAN_principal_values": [5.4, 35.5, 35.5], "r²SCAN+rVV10": {"moments_and_shares": "within VASP's atomic spheres", "nearest_atoms_of_the_replaced_atom_Å": {"S": [2.54, 2.54, 2.54, 2.54, 2.54, 2.54]}, "by_charge": {"+2": {"nearest_atoms_Å": {"S": [2.14, 2.14, 2.15, 2.15, 3.11, 3.52]}, "guest_off_its_site_Å": 0.71, "largest_move_of_a_host_atom_Å": 1.69, "the_cell's_moment_μB": 0, "highest_filled_orbital": {"eV": -0.23, "percent_on_the_guest": 0}, "lowest_empty_orbital": {"eV": 0.92, "percent_on_the_guest": 2}}, "0": {"nearest_atoms_Å": {"S": [2.35, 2.35, 2.35, 2.35, 2.36, 2.36]}, "guest_off_its_site_Å": 0.0, "largest_move_of_a_host_atom_Å": 0.19, "the_cell's_moment_μB": 0, "highest_filled_orbital": {"eV": -0.17, "percent_on_the_guest": 0}, "lowest_empty_orbital": {"eV": 1.15, "percent_on_the_guest": 14}}, "-1": {"nearest_atoms_Å": {"S": [2.36, 2.37, 2.37, 2.38, 2.39, 2.39]}, "guest_off_its_site_Å": 0.01, "largest_move_of_a_host_atom_Å": 0.17, "the_cell's_moment_μB": 1, "moment_on_the_guest_μB": 0.13, "highest_filled_orbital": {"eV": 1.32, "percent_on_the_guest": 16}, "lowest_empty_orbital": {"eV": 1.49, "percent_on_the_guest": 0}}, "-2": {"nearest_atoms_Å": {"S": [2.38, 2.38, 2.39, 2.4, 2.4, 2.41]}, "guest_off_its_site_Å": 0.01, "largest_move_of_a_host_atom_Å": 0.16, "the_cell's_moment_μB": 0, "highest_filled_orbital": {"eV": 1.43, "percent_on_the_guest": 15}, "lowest_empty_orbital": {"eV": 1.45, "percent_on_the_guest": 2}}}}, "HSE06": {"moments_and_shares": "Hirshfeld's and Voronoi's, in our DFT code", "nearest_atoms_of_the_replaced_atom_Å": {"S": [2.54, 2.54, 2.54, 2.54, 2.54, 2.54]}, "by_charge": {"+2": {"is_settled": false, "nearest_atoms_Å": {"S": [2.13, 2.13, 2.14, 2.14, 3.09, 3.51]}, "guest_off_its_site_Å": 0.71, "largest_move_of_a_host_atom_Å": 1.67, "the_cell's_moment_μB": 0, "highest_filled_orbital": {"eV": -0.25, "percent_on_the_guest": 0}, "lowest_empty_orbital": {"eV": 1.48, "percent_on_the_guest": 3}}, "0": {"is_settled": false, "nearest_atoms_Å": {"S": [2.33, 2.33, 2.34, 2.34, 2.34, 2.34]}, "guest_off_its_site_Å": 0.0, "largest_move_of_a_host_atom_Å": 0.21, "the_cell's_moment_μB": 0, "highest_filled_orbital": {"eV": -0.19, "percent_on_the_guest": 0}, "lowest_empty_orbital": {"eV": 1.7, "percent_on_the_guest": 11}}, "-1": {"is_settled": false, "nearest_atoms_Å": {"S": [2.36, 2.36, 2.36, 2.37, 2.37, 2.38]}, "guest_off_its_site_Å": 0.01, "largest_move_of_a_host_atom_Å": 0.19, "the_cell's_moment_μB": 1, "moment_on_the_guest_μB": 0.13, "highest_filled_orbital": {"eV": 1.54, "percent_on_the_guest": 12}, "lowest_empty_orbital": {"eV": 2.01, "percent_on_the_guest": 0}}}}, "DD-RSH-CAM": {"moments_and_shares": "Hirshfeld's and Voronoi's, in our DFT code", "nearest_atoms_of_the_replaced_atom_Å": {"S": [2.54, 2.54, 2.54, 2.54, 2.54, 2.54]}, "by_charge": {"+2": {"is_settled": false, "nearest_atoms_Å": {"S": [2.13, 2.13, 2.14, 2.14, 3.09, 3.51]}, "guest_off_its_site_Å": 0.71, "largest_move_of_a_host_atom_Å": 1.68, "the_cell's_moment_μB": 0, "highest_filled_orbital": {"eV": -0.26, "percent_on_the_guest": 0}, "lowest_empty_orbital": {"eV": 1.7, "percent_on_the_guest": 3}}, "0": {"is_settled": false, "nearest_atoms_Å": {"S": [2.33, 2.33, 2.33, 2.33, 2.34, 2.34]}, "guest_off_its_site_Å": 0.0, "largest_move_of_a_host_atom_Å": 0.21, "the_cell's_moment_μB": 0, "highest_filled_orbital": {"eV": -0.19, "percent_on_the_guest": 0}, "lowest_empty_orbital": {"eV": 1.9, "percent_on_the_guest": 10}}, "-1": {"is_settled": false, "nearest_atoms_Å": {"S": [2.35, 2.35, 2.36, 2.37, 2.37, 2.37]}, "guest_off_its_site_Å": 0.01, "largest_move_of_a_host_atom_Å": 0.19, "the_cell's_moment_μB": 1, "moment_on_the_guest_μB": 0.13, "highest_filled_orbital": {"eV": 1.52, "percent_on_the_guest": 12}, "lowest_empty_orbital": {"eV": 2.22, "percent_on_the_guest": 0}}}}}, "structure": {"host": {"relaxed_in": "r²SCAN+rVV10", "relaxed_by": "our DFT code", "cell": {"a": 3.63, "c": 5.88}, "sites": [["Hf", "1a", 0, 0, 0], ["S", "2d", "1/3", "2/3", 0.2446]], "starting_structure": "a calculated one from the Materials Project"}, "defect_in_r²SCAN+rVV10": {"supercell_vectors_Å": [[10.891, 0.0, 0.0], [5.446, 9.432, 0.0], [0.0, 0.0, 11.76]], "the_16_nearest_atoms_from_the_guest_by_charge_Å": {"+2": [["S", -1.71, 0.9, -0.92], ["S", 1.82, 0.91, -0.65], ["S", 0.13, -2.06, -0.6], ["S", -0.31, 0.36, 2.1], ["S", -1.9, -0.96, 2.27], ["S", 2.26, -1.3, 2.36], ["Hf", -1.87, 3.08, 0.55], ["Hf", -1.68, -3.16, 0.84], ["Hf", -3.67, -0.09, 0.54], ["Hf", 3.72, -0.18, 0.84], ["Hf", 2.01, -3.16, 0.92], ["Hf", 2.16, 3.19, 0.51], ["S", 0.13, 3.97, -0.69], ["S", -3.47, -2.24, -0.73], ["S", 0.11, 2.01, -3.75], ["S", -1.71, -1.15, -3.75]], "0": [["S", 0.0, 1.93, 1.35], ["S", 1.67, -0.96, 1.34], ["S", -1.67, -0.97, 1.34], ["S", -1.67, 0.96, -1.35], ["S", 1.67, 0.96, -1.35], ["S", 0.0, -1.93, -1.35], ["Hf", -1.8, 3.12, 0.0], ["Hf", 1.81, -3.12, -0.01], ["Hf", -3.62, -0.01, 0.0], ["Hf", -1.81, -3.13, 0.0], ["Hf", 1.81, 3.13, -0.01], ["Hf", 3.62, 0.0, -0.01], ["S", 0.0, -4.2, 1.41], ["S", -3.64, 2.09, 1.42], ["S", 3.64, 2.1, 1.41], ["S", 0.0, 4.2, -1.43]], "-1": [["S", 1.7, -0.96, 1.34], ["S", 1.69, 0.98, -1.34], ["S", -1.7, -0.97, 1.33], ["S", 0.0, 1.97, 1.34], ["S", -1.71, 0.97, -1.35], ["S", -0.02, -1.97, -1.35], ["Hf", 1.79, -3.1, -0.01], ["Hf", -1.8, 3.1, -0.01], ["Hf", 1.81, 3.13, -0.01], ["Hf", -1.82, -3.12, 0.0], ["Hf", 3.62, 0.01, -0.01], ["Hf", -3.63, -0.01, -0.01], ["S", -0.01, -4.2, 1.42], ["S", 0.0, 4.2, -1.43], ["S", 3.64, -2.1, -1.43], ["S", -3.65, 2.1, 1.41]], "-2": [["S", 1.71, 0.98, -1.33], ["S", -1.72, -0.99, 1.32], ["S", 1.72, -0.98, 1.34], ["S", 0.01, 1.99, 1.34], ["S", -1.73, 0.97, -1.34], ["S", -0.02, -2.0, -1.35], ["Hf", -1.79, 3.1, -0.01], ["Hf", 1.79, -3.1, 0.0], ["Hf", 1.82, 3.13, -0.01], ["Hf", -1.83, -3.13, 0.0], ["Hf", 3.63, 0.0, 0.0], ["Hf", -3.64, -0.01, 0.0], ["S", 0.0, 4.2, -1.43], ["S", -3.65, 2.1, 1.42], ["S", -0.01, -4.21, 1.42], ["S", 3.65, -2.1, -1.43]]}}}, "notes": {"on all the methods": ["Charges from +2 to −2 were calculated, in a supercell of 54 atoms whose images lie 10.9 Å apart. There, at one mean-value k-point, away from Γ, VASP relaxed 53 defect structures with PBEsol, and then, with r²SCAN+rVV10, the best at each charge that the defect held. A relaxation stops, often at its first step in the second functional, once it is predicted to gain under 4 meV more in the first or 8 meV in the second (16 after its first step), and that gain is counted. One that runs out of steps may have up to 50 meV left. The size correction (after Kumagai and Oba) uses a static permittivity of 5 to 36 by axis. Of the structures in PBEsol, 32 began from random distortions, at charges of +2, 0, −1 and −2, and eleven of these came to no usable end. Where PBEsol left other forms near the best there, the lowest few were relaxed in r²SCAN+rVV10 too. Last, one in PBEsol began from the best structure of a nearby charge. That stage found no clearly lower state that is counted.", "An electron that might trap itself beside it wasn't sought.", "This Si has no valence electron left to give once the defect's charge is 0, so at +2 the further holes are on the host's atoms.", "Only the nearest neighbours are listed, so longer bonds may be left out.", "Every value leaves out spin–orbit coupling, which in r²SCAN+rVV10 hardly changes the host's gap.", "The host was relaxed with its symmetry kept. On a coarser k-mesh that both codes took, VASP's gap with the supercell's PAW files differs from our DFT code's in HSE06 by −0.019 eV (−1.0%), and in DD-RSH-CAM by −0.070 eV (−3.4%). The conduction-band bottom is set by our DFT code's gap, so depths below it from VASP's cells would change by as much against VASP's own.", "DD-RSH-CAM's share of exact exchange comes from the electronic permittivity in r²SCAN, and wasn't made self-consistent. Fitted to the screening in the random-phase approximation on r²SCAN's bands, its inverse range is 1.31 Å⁻¹.", "The search can still miss a lower structure. In 91 settled defects of a random sample, twelve further random starting structures at each charge that they held lowered the least energy at some Fermi level by over 0.1 eV in 11, in r²SCAN's first supercell. The median of those falls was 0.4 eV (17% of the gap), and the largest 1.9 eV. Counting unstable charges too, 27 of 424 states fell by over 0.1 eV. This record's values include no such further random structures.", "To scale any error here, 0.1 eV is 5.4% of this crystal's gap in HSE06. The tests and other runs of ours that the methods' notes cite mostly used earlier builds of the programs."], "on r²SCAN+rVV10": ["Aligned by the mean electrostatic potential, HSE06's valence-band top lies 0.30 eV below r²SCAN+rVV10's, and its conduction-band bottom 0.20 eV above r²SCAN+rVV10's, whose gap is 1.35 eV with the supercell's settings. Unless it is said below, a deep level stays put while those edges move, so its depth changes by that edge's shift.", "With r²SCAN+rVV10, VASP also relaxed the states that are stable or nearly so in a larger supercell, of 108 atoms whose images lie 13.9 Å apart, and corrected them likewise. That changed their energies by −0.15 eV at +2, −0.02 eV at 0, 0.00 eV at −1 and +0.04 eV at −2. In that cell they and the perfect crystal were last relaxed with four k-points in place of one, which by itself changed their energies by up to 0.03 eV. The results include those changes, while the structures and the relaxation that follows a capture are the first cell's. Any other charge takes the change of the nearest one that was repeated. Counting from the valence-band top, the first cell alone gave (+2/0) unsettled at 0.02 eV; (0/−1) at 1.55 eV; (−1/−2) at 1.69 eV.", "The level (+2/0) is where those two charges cross, but the charge +1 may be stable between them, since its electron might trap itself in so polar a crystal, and no distortion that would trap it was calculated. The charge of 0 may not be stable at all, since the state at a charge of +1 may lie lower.", "At a charge of 0, it has 6 S at 2.35 Å, where Hf had 6 S at 2.54 Å. At a charge of −1, with one unpaired electron and 73% of the atoms' spin on one Si and four Hf, it has 6 S at 2.38 Å, where Hf had 6 S at 2.54 Å. At a charge of +2, it has 4 S at 2.14 Å, where Hf had 6 S at 2.54 Å (of which 2 S are now 3.11 to 3.52 Å away), and lies 0.7 Å off the site, and one S atom has moved 1.7 Å towards the defect's site, and two S have formed a bond of 2.08 Å. At a charge of −2, it has 6 S at 2.38 to 2.41 Å, where Hf had 6 S at 2.54 Å.", "At a charge of −1 the defect can capture a hole from the valence-band top, which frees 1.56 eV. The atoms then move, by 1.1 amu^½ Å in mass-weighted distance, and give 0.26 eV to phonons, so the emission peaks at 1.30 eV. Of that relaxation, 0.21 eV is the correction for the cell's size, mostly for the ions' polarisation beyond it. The motion and its forces are only those within the cell. They relax too little within the cell for the phonons' energy to be told from noise, but by a classical estimate the band is 0.27 eV wide at half its height at 300 K. As it came, that energy is 36 meV, for a Huang–Rhys factor of 7.3, which is only for information. The two states' parabolas cross 1.6 eV up, which is the classical barrier to capture without light. Any error in HSE06's gap passes into these energies. With so little relaxation the barrier can't be told from noise either. In our tests of an earlier version of this method in GaN, emission peaks were 0.15 to 0.9 eV too low, or 4 to 26% of its gap.", "That near the conduction-band bottom, and at so high a charge, (−1/−2) may not lie in the gap at all, given the error of the correction for the cell's size.", "These further numbers aren't settled. With a calculated band mass of 0.63 free-electron masses, a hydrogen-like model would bind the electron at a charge of +1 by roughly 0.096 eV.", "The level (+2/0) lies inside r²SCAN's own valence band, and would leave the gap if it moved with that edge to HSE06's. The level (−1/−2) lies inside r²SCAN's own conduction band, and would leave the gap if it moved with that edge to HSE06's. The level (+2/0) lies so near the valence-band top that the charge +2 may not be stable. The charge −1 is stable by only 0.08 eV, which is within this method's error, so it may not be stable at all.", "The chemical potentials rest on energies at 0 K in r²SCAN+rVV10, by our DFT code, of the elements, the host and any competing phases, each relaxed within its symmetry and searched for lower magnetic states in small cells. Those phases were picked from lists of known and predicted crystals by earlier calculations and learned potentials' estimates, so one may have been missed. Unmeasured cells that seem to be only the host with a little of the guest weren't counted.", "The formation energy depends only on the difference between the two chemical potentials, and other pairs may give the same."], "on HSE06": ["Our DFT code then relaxed the perfect cell and four of the defect's structures in HSE06, on the same lattice but without dispersion forces. The perfect cell's atoms moved by up to 0.01 Å, which gained 0.01 eV, and the defect's structures were given the same moves beforehand. The valence-band top and the gap of 1.86 eV are HSE06's by our DFT code for the crystal's own cell, whose atoms were relaxed likewise, but on a k-mesh and with its symmetry kept. That widened the gap by 0.01 eV.", "At each structure's end our DFT code searched for a lower electronic state, with the net spin free. The atoms were held in that search, so it can miss a state that is lower only once they have moved. For the states that count it found none more than 0.03 eV lower.", "With r²SCAN+rVV10, VASP also relaxed the states that are stable or nearly so in a larger supercell, of 108 atoms whose images lie 13.9 Å apart, and corrected them likewise. That changed their energies by −0.15 eV at +2, −0.02 eV at 0, 0.00 eV at −1 and +0.04 eV at −2. In that cell they and the perfect crystal were last relaxed with four k-points in place of one, which by itself changed their energies by up to 0.03 eV. HSE06 wasn't run in that cell, and its energies at those charges are given the same changes. Any other charge takes the change of the nearest one that was repeated.", "As the Fermi level rises through the gap, the defect's charge seems to go from +2 to 0, then −1. (+2/0) isn't settled: at a charge of +1, its electron might trap itself in so polar a crystal, and no distortion that would trap it was calculated. Whatever that state's energy, the charges +2 and 0 cross 0.12 eV above the valence-band top and 1.74 eV below the conduction-band bottom. The charge of 0 may not be stable at all, since the state at a charge of +1 may lie lower. (0/−1) isn't settled, and came out 1.66 eV above the valence-band top and 0.20 eV below the conduction-band bottom.", "Counting from the valence-band top, the study from r²SCAN+rVV10's energies, in HSE06's gap of 1.85 eV on r²SCAN's structure, has (+2/0) unsettled at 0.09 eV; (0/−1) at 1.56 eV; (−1/−2) at 1.73 eV.", "At a charge of 0, it has 6 S at 2.34 Å, where Hf had 6 S at 2.55 Å. At a charge of −1, with one unpaired electron and 62% of the atoms' spin on one Si and six Hf, it has 6 S at 2.37 Å, where Hf had 6 S at 2.55 Å. At a charge of +2, it has 4 S at 2.14 Å, where Hf had 6 S at 2.55 Å (of which 2 S are now 3.09 to 3.51 Å away), and lies 0.7 Å off the site, and one S atom has moved 1.7 Å towards the defect's site, and two S have formed a bond of 2.07 Å.", "The defect's own relaxation in HSE06 gained 0.03 eV at +2, 0.03 eV at 0, 0.03 eV at −1 and 0.03 eV at −2.", "The following capture's numbers are only for information, and aren't settled, since its level isn't. At a charge of −1 the defect can capture a hole from the valence-band top, which frees 1.66 eV. The atoms then move, by 1.1 amu^½ Å in mass-weighted distance, and give 0.29 eV to phonons, so the emission peaks at 1.37 eV. Of that relaxation, 0.21 eV is the correction for the cell's size, mostly for the ions' polarisation beyond it. The motion and its forces are only those within the cell. By the forces that set off that motion, the phonons' mean energy is 37 meV, and so the Huang–Rhys factor is 7.9. That makes the band 0.25 eV wide at half its height in the cold, and 0.31 eV at 300 K. The two states' parabolas cross 1.6 eV up, which is the classical barrier to capture without light. Any error in HSE06's gap passes into these energies."], "on DD-RSH-CAM": ["Our DFT code then relaxed the perfect cell and four of the defect's structures in DD-RSH-CAM, on the same lattice but without dispersion forces. The perfect cell's atoms moved by up to 0.01 Å, which gained 0.02 eV, and the defect's structures were given the same moves beforehand. The valence-band top and the gap of 2.07 eV are DD-RSH-CAM's by our DFT code for the crystal's own cell, whose atoms were relaxed likewise, but on a k-mesh and with its symmetry kept. That hardly changed the gap. DD-RSH-CAM's share of exact exchange falls from 100% at short range to 13% at long range, which is the inverse of the crystal's electronic permittivity, and is half way between at 0.4 Å. Where a band edge is made of d levels whose shell isn't full, DD-RSH-CAM's gap can be far too wide: by 1 to 3 eV in the monoxides from MnO to NiO (Liu et al., 2020, J. Phys.: Condens. Matter 32, 015502). In our tests it is 0.7 eV too wide in TiO₂, whose shell is empty, and in LiCoO₂, whose cobalt has no moment, it is 6.5 eV where HSE06 gives 4.2.", "At each structure's end our DFT code searched for a lower electronic state, with the net spin free. The atoms were held in that search, so it can miss a state that is lower only once they have moved. For the states that count it found none more than 0.03 eV lower.", "With r²SCAN+rVV10, VASP also relaxed the states that are stable or nearly so in a larger supercell, of 108 atoms whose images lie 13.9 Å apart, and corrected them likewise. That changed their energies by −0.15 eV at +2, −0.02 eV at 0, 0.00 eV at −1 and +0.04 eV at −2. In that cell they and the perfect crystal were last relaxed with four k-points in place of one, which by itself changed their energies by up to 0.03 eV. DD-RSH-CAM wasn't run in that cell, and its energies at those charges are given the same changes. Any other charge takes the change of the nearest one that was repeated.", "As the Fermi level rises through the gap, the defect's charge seems to go from +2 to 0, then −1. (+2/0) isn't settled: at a charge of +1, its electron might trap itself in so polar a crystal, and no distortion that would trap it was calculated. Whatever that state's energy, the charges +2 and 0 cross 0.27 eV above the valence-band top and 1.80 eV below the conduction-band bottom. The charge of 0 may not be stable at all, since the state at a charge of +1 may lie lower. (0/−1) isn't settled, and came out 1.76 eV above the valence-band top and 0.31 eV below the conduction-band bottom.", "Counting from the valence-band top, the study from r²SCAN+rVV10's energies, in HSE06's gap of 1.9 eV, has (+2/0) unsettled at 0.09 eV; (0/−1) at 1.56 eV; (−1/−2) at 1.73 eV. That puts (0/−1) 0.29 eV and (−1/−2) 0.12 eV below HSE06's conduction-band bottom.", "At a charge of 0, it has 6 S at 2.33 Å, where Hf had 6 S at 2.55 Å. At a charge of −1, with one unpaired electron and 61% of the atoms' spin on one Si and six Hf, it has 6 S at 2.36 Å, where Hf had 6 S at 2.55 Å. At a charge of +2, it has 4 S at 2.13 Å, where Hf had 6 S at 2.55 Å (of which 2 S are now 3.09 to 3.51 Å away), and lies 0.7 Å off the site, and one S atom has moved 1.7 Å towards the defect's site, and two S have formed a bond of 2.07 Å.", "The defect's own relaxation in DD-RSH-CAM gained 0.02 eV at +2, 0.02 eV at 0, 0.02 eV at −1 and 0.02 eV at −2.", "The following capture's numbers are only for information, and aren't settled, since its level isn't. At a charge of −1 the defect can capture a hole from the valence-band top, which frees 1.76 eV. The atoms then move, by 1.1 amu^½ Å in mass-weighted distance, and give 0.29 eV to phonons, so the emission peaks at 1.47 eV. Of that relaxation, 0.21 eV is the correction for the cell's size, mostly for the ions' polarisation beyond it. The motion and its forces are only those within the cell. They relax too little within the cell for the phonons' energy to be told from noise, but by a classical estimate the band is 0.29 eV wide at half its height at 300 K. As it came, that energy is 37 meV, for a Huang–Rhys factor of 7.9, which is only for information. The two states' parabolas cross 1.8 eV up, which is the classical barrier to capture without light. Any error in DD-RSH-CAM's gap passes into these energies."]}, "run_times": ["HSE06 single point, with a search for lower states, in our DFT code, 2 runs (54 atoms): 207 to 258 s each on 8 vCPUs (AMD EPYC, Intel Xeon).", "HSE06 relaxation, with a search for lower states, in our DFT code, 5 runs (54 atoms): 173 to 1,015 s each on 8 vCPUs (AMD EPYC, Intel Xeon).", "HSE06 band edges of the host in our DFT code (3 atoms): 7 s on 16 vCPUs (AMD EPYC).", "HSE06 relaxation of the host's own cell in our DFT code (3 atoms): 13 s on 8 vCPUs (Intel Xeon).", "HSE06 band edges of the host in our DFT code (3 atoms): 11 s on 8 vCPUs (AMD EPYC).", "DD-RSH-CAM single point, with a search for lower states, in our DFT code, 2 runs (54 atoms): 289 to 430 s each on 8 vCPUs (AMD EPYC, Intel Xeon).", "DD-RSH-CAM relaxation, with a search for lower states, in our DFT code, 5 runs (54 atoms): 166 to 1,764 s each on 8 vCPUs (AMD EPYC).", "DD-RSH-CAM band edges of the host in our DFT code (3 atoms): 7 s on 16 vCPUs (AMD EPYC).", "DD-RSH-CAM relaxation of the host's own cell in our DFT code (3 atoms): 11 s on 8 vCPUs (AMD EPYC).", "DD-RSH-CAM band edges of the host in our DFT code (3 atoms): 16 s on 8 vCPUs (Intel Xeon).", "HSE06 single point of a reference in our DFT code, 2 runs (2 atoms): 7 to 21 s each on 8 vCPUs (AMD EPYC).", "r²SCAN+rVV10 single point, with a search for lower states, in our DFT code, 5 runs (54 atoms): 52 to 185 s each on 8 vCPUs (AMD EPYC, Intel Xeon).", "r²SCAN+rVV10 single point of a reference in our DFT code, 2 runs (2 atoms): 7 to 22 s each on 8 vCPUs (Intel Xeon).", "G₀W₀ of the host in our DFT code (3 atoms): 8 s on 16 vCPUs (AMD EPYC).", "G₀W₀ of a doped supercell in our DFT code (54 atoms): 74 s on 16 vCPUs (AMD EPYC)."]}